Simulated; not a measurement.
{"formula": "CrSi2", "space_group": "P6_222", "property": "relaxed structure and ground state", "method": {"name": "PBEsol", "program": "dft", "in_general": "The crystal is relaxed with density functional theory in a plane-wave PAW code, using PBEsol, a GGA functional, with spin. DFT starts from a learned potential's guess (PET-MAD or PET-OMat) where that lies near the starting structure, and from the starting structure too where the guess goes far. A few collinear magnetic orders are tried wherever a moment survives, and the relaxation keeps the starting symmetry unless such an order lowers it. All this is at 0 K, for perfectly ordered crystals, without zero-point energy, spin–orbit coupling, a Hubbard U or long-range dispersion forces."}, "structure": {"cell": {"a": 4.366, "c": 6.315}, "sites": [["Cr", "3c", 0.5, 0, 0], ["Si", "6i", 0.1664, 0.3328, 0]], "relaxed_in": "PBEsol", "starting_structure": "a measured one from the Crystallography Open Database", "before_relaxation": {"space_group": "P6_222", "cell": {"a": 4.422, "c": 6.351}, "sites": [["Cr", "3c", 0.5, 0, 0], ["Si", "6i", 0.1667, 0.3334, 0]]}}, "values": {"volume_Å3_per_atom": 11.58, "density_g_per_cm3": 5.17, "formation_energy_eV_per_atom": -0.467, "band_gap_eV": 0.34, "least_direct_gap_eV": 0.53, "magnetic_order": "none"}, "measured": ["Measured at an unlisted temperature: a = 4.422 Å and c = 6.351 Å (Arkiv foer Kemi, Mineralogi och Geologi, A 11, 1, 1934; COD 1010033). Cells that old were often given in kX units, and so may be 0.2% too short. The relaxed volume is 3.1% smaller. In the measured cell, the relaxed fractional coordinates put every atom within 0.01 Å of its measured place."], "notes_on_the_results": {"notes": ["Relaxed CrSi₂: space group P6_222, 9 atoms in the primitive cell, 11.58 Å³ per atom, 5.17 g/cm³", "Neighbours: Cr has 10 Si (4 at 2.45 and 6 at 2.52 Å) and 4 Cr at 3.03 Å. Si has 5 Si (2 at 2.45 and 3 at 2.52 Å) and 5 Cr (2 at 2.45 and 3 at 2.52 Å).", "Formation energy: −0.467 eV per atom, from bcc Cr (space group Im-3m) and Si (space group Fd-3m).", "Magnetism: no moments survive from a start with parallel spins.", "Band gap (PBEsol): 0.34 eV, indirect, from L to M. The least direct gap is 0.53 eV, at L."]}, "run_times": {"this_calculation": ["PBEsol single point, 3 runs (9 atoms): from 5 s (108 k-points, spin-polarised) to 8 s (486 k-points) on 4 vCPUs (AMD EPYC), summing to 21 s.", "PBEsol relaxation (9 atoms, 245 k-points, 6 steps): 5 s on 4 vCPUs (AMD EPYC).", "PBEsol single point with band energies, 2 runs (9 atoms, 245 k-points): 6 s (bands at 20 k-points) and 10 s (bands at 111 k-points) on 4 vCPUs (AMD EPYC).", "Together these used 2.8 vCPU-minutes."]}}